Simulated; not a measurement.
{"step": "CH3CH2OH* → CH3CHOH* + H*", "covered_by": "CH3*, 6 in the cell, or 5.9 a nm²", "face": "Ru(0001)", "about": "Part of a network of reactions for the thermal atomic layer deposition of Ru on itself. The slab was cut from the crystal at rev-vdW-DF2's lattice (a = 2.711, c = 4.276 Å), and is 6.4 Å thick, with its lowest 50% of atoms held. In rev-vdW-DF2's tests of this slab with Cl, CO and an adatom, a finer k-mesh than the energies' moved an energy of adsorption by up to 0.01 eV (0.5%), a wider cell (where the site was the same) by 0.01 eV (0.6%), and more held layers by 0.07 eV (3.3%), where the percentages are of those energies' mean size.", "method": "Plane-wave PAW DFT in our DFT code. rev-vdW-DF2 made the structures and vibrations, from starts that learned potentials proposed, and r²SCAN+rVV10, optB88-vdW and RPBE are single points on those structures. optB88-vdW is close kin to rev-vdW-DF2, so their agreement shows little. RPBE has no dispersion, so it binds large fragments too weakly, to the slab and to each other. A star marks what is adsorbed. Energies are electronic, with no zero-point energy unless they say so. PET-MAD ran with D3 dispersion. The slab is Ru64, with its lowest 32 atoms held, in a cell of 1.02 nm² by 25 Å, with a dipole correction. Its k-mesh is 2×2 shifted for structures and 3×3 shifted for energies, which are extrapolated from a Gaussian smearing of 0.2 eV. Each energy had a search for lower electronic states. rev-vdW-DF2's also tested for a magnet, and the other methods have spin only where it found one. In a bond or a structure the slab's atoms are marked (s) and the layer's (l), and z is from the slab's highest atom under the layer alone. Atoms count as bonded within 1.22 times the sum of their covalent radii plus 0.1 Å, and hollows of different stacking aren't told apart. Wavenumbers are with the slab held still, so by the reduced mass the stretch of a bond to one of its atoms is too low, by up to about half where that atom is much the lighter. The layer is held still too, so the stretch of a heavy atom's bond to one of its light atoms can be several times too low. The layer's copies are spectators, and whatever the equation names is added to them. Every structure has that same count, which stay whole on the slab but are arranged anew, and its energy is taken against the layer alone, as its own search arranged it, which needn't be the lowest way. What is added can squeeze the spectators into the rest of a small cell, which can cost more than on a wide face at this coverage. Only a metal atom that is added, bare or in a complex, may bond to spectators, and not if one of its ligands is their like. Any other bond to one counts as another species, and so as another step. Whether such a layer would form, or last at a process's temperature, isn't tested here. Each reactant and product is at its lowest found, in a cell of its own with the whole layer.", "the_layer_alone_in_rev-vdW-DF2": {"copies_by_their_bonds": {"C to 3 Ru": 4, "C to 2 Ru": 2}}, "search": "The learned potential PET-MAD began 18 scans and 40 guesses with the bonds half made, tried tops in 112 further arrangements of the spectators, and refined the lowest. DFT tried 3 of its lowest paths, and a lower one may exist. Moves between sites, of the spectators too, are taken to be faster than the step.", "known_errors": ["Against 15 barriers of small molecules on Ru, Rh, Ir and NiAl, derived from measurements (three are those of functionals that match molecular beams, one of them RPBE), the mean absolute error was 0.41 eV (46% of the mean size) in rev-vdW-DF2, 0.50 (55%) in r²SCAN+rVV10, 0.35 (39%) in optB88-vdW and 0.16 (18%) in RPBE. On average rev-vdW-DF2 put the 7 from the gas 0.56 eV (77%) too low, the 5 splittings on the surface 0.29 eV (31%) too low and the 3 recombinations 0.28 eV (22%) too high. In rev-vdW-DF2, 29 differences between them of over 0.2 eV (0.87 on average) were 58% off, and 86% had the right sign. So rev-vdW-DF2 missed our pass mark (0.2 eV and 25%, with differences under 50% off and 85% right in sign). RPBE met it. Trends between faces are barely tested. No measured case had a halogen, a precursor or a large ligand, or was on Mo or a silicide.", "That check is of clean faces. Among spectators only two values were checked, water's binding among O on Ru and CO's barrier to burning among O on Rh (with 0.44 of a layer, against the measured 0.5), and the mean absolute error was 0.18 eV (20% of the mean size) in rev-vdW-DF2, 0.33 (37%) in r²SCAN+rVV10, 0.18 (21%) in optB88-vdW and 0.27 (30%) in RPBE. These are too few for a pass.", "A lower arrangement may exist. A fragment that is no step's reactant has seldom had such a start.", "Of 161 random states and tops on covered faces, a search twice as long from another seed found one lower by over 0.1 eV for 29 (18%), by 1.12 eV at most, and only a higher one for 25. It found one for 1 of the 2 that had none.", "In 14 random cases with no spin in the narrower cells, VASP's r²SCAN+rVV10 gave the saddles' heights over their two ends within 0.008 eV of this program's on average (1.0% of their mean size), and 0.04 eV at worst."], "outcome": "The top is a saddle that was converged on DFT's forces, with a negative curvature along its mode. DFT relaxations from its two sides gave the structures before and after it. Those could stop at 0.05 eV/Å, so either may be a shelf and no true minimum.", "top_above_the_reactants_eV": {"covered": {"rev-vdW-DF2": 0.82, "r²SCAN+rVV10": 0.78, "optB88-vdW": 0.96, "RPBE": 1.18, "range": "0.40 eV, 43% of their mean size (0.18 eV without RPBE)"}, "clean": {"rev-vdW-DF2": 0.63, "r²SCAN+rVV10": 0.63, "optB88-vdW": 0.75, "RPBE": 0.83}}, "top_above_the_free_molecule_eV": {"covered": {"rev-vdW-DF2": 0.34, "r²SCAN+rVV10": 0.22, "optB88-vdW": 0.27, "RPBE": 1.47, "range": "1.25 eV, 217% of their mean size (0.12 eV without RPBE)", "signs": "agree"}, "clean": {"rev-vdW-DF2": -0.2, "r²SCAN+rVV10": -0.39, "optB88-vdW": -0.12, "RPBE": 0.8}}, "top_above_the_products_eV": {"covered": {"rev-vdW-DF2": 0.85, "r²SCAN+rVV10": 0.86, "optB88-vdW": 0.96, "RPBE": 0.83, "range": "0.13 eV, 15% of their mean size (0.11 eV without RPBE)"}, "clean": {"rev-vdW-DF2": 0.86, "r²SCAN+rVV10": 0.94, "optB88-vdW": 0.82, "RPBE": 0.73}}, "reaction_energy_eV": {"covered": {"rev-vdW-DF2": -0.03, "r²SCAN+rVV10": -0.08, "optB88-vdW": 0.0, "RPBE": 0.35, "range": "0.43 eV, 374% of their mean size (0.08 eV without RPBE)", "signs": "differ, but only by RPBE's"}, "clean": {"rev-vdW-DF2": -0.22, "r²SCAN+rVV10": -0.31, "optB88-vdW": -0.07, "RPBE": 0.09}}, "rise_of_the_top_from_the_clean_face_eV": {"rev-vdW-DF2": 0.54, "r²SCAN+rVV10": 0.6, "optB88-vdW": 0.39, "RPBE": 0.67, "range": "0.28 eV, 51% of their mean size (0.21 eV without RPBE)", "signs": "agree"}, "rates": {"about": "By transition-state theory, at kT/h over the highest in free energy of the top and the two sides, with no tunnelling, diffusion or count of equivalent paths. Where two fragments meet, a constant is per site, and is to be multiplied by both coverages. The adsorbate's atoms vibrate harmonically on a rigid slab, with imaginary modes and those under 50 cm⁻¹ raised to that, which understates the entropy of what is loosely bound. They leave out the layer's own vibrations and the entropy of its arrangements.", "°C": [200, 300, 400], "forward": {"rev-vdW-DF2_zero_point_change_to_the_top_eV": -0.15, "rev-vdW-DF2_prefactor_over_the_top_at_300_°C_per_s": "7.2e+11", "log10_rate_constant_per_s": {"rev-vdW-DF2": [4.7, 6.0, 6.9], "r²SCAN+rVV10": [5.1, 6.3, 7.2], "optB88-vdW": [3.2, 4.8, 5.9], "RPBE": [0.9, 2.8, 4.2], "range": [4.2, 3.5, 3.0], "range_without_RPBE": [1.9, 1.5, 1.3]}}, "backward": {"rev-vdW-DF2_zero_point_change_to_the_top_eV": -0.03, "rev-vdW-DF2_prefactor_over_the_top_at_300_°C_per_s": "1.8e+13", "log10_rate_constant_per_s": {"rev-vdW-DF2": [4.4, 6.0, 7.2], "r²SCAN+rVV10": [4.3, 5.9, 7.1], "optB88-vdW": [3.3, 5.1, 6.4], "RPBE": [4.7, 6.2, 7.3], "range": [1.4, 1.1, 0.9], "range_without_RPBE": [1.1, 0.9, 0.8]}}, "from_the_gas": {"about": "Of an ideal gas that is trapped at every collision, and then either leaves or takes this step, on 15 sites a nm². It assumes a free way to where the path begins, which may be a ready hole in the layer, so the real chance may be orders of magnitude lower.", "collisions_per_site_and_s_at_10_Pa": [12000.0, 11000.0, 10000.0], "log10_chance_per_collision_if_the_way_in_is_free": {"rev-vdW-DF2": [-7.4, -6.9, -6.4], "r²SCAN+rVV10": [-6.1, -5.8, -5.5], "optB88-vdW": [-6.6, -6.2, -5.9], "RPBE": [-19.4, -16.8, -14.9], "range": [13.3, 11.0, 9.4], "range_without_RPBE": [1.3, 1.1, 0.9]}}}, "in_rev-vdW-DF2": {"apart": {"CH3CH2OH*": "no bond to the slab", "CH3CHOH*": "C to 1 Ru; O to 1 Ru", "H*": "H to 3 Ru"}, "along_the_path": {"before": {"eV_against_the_top_on_the_structures_mesh": -0.68, "parting_C5–H6_Å": 1.11, "bonded": "O to 1 Ru"}, "top": {"eV_against_the_top_on_the_structures_mesh": 0.0, "parting_C5–H6_Å": 1.54, "bonded": "C to 1 Ru; H to 1 Ru; O to 1 Ru"}, "after": {"eV_against_the_top_on_the_structures_mesh": -0.59, "parting_C5–H6_Å": 2.57, "bonded": "C to 1 Ru; H to 3 Ru; O to 1 Ru"}}, "at_the_top": {"bonds_to_the_slab_Å": {"C5–Ru(s)": [2.33], "H6–Ru(s)": [1.7], "O8–Ru(s)": [2.3]}, "own_bonds_Å": {"C1–H2": 1.1, "C1–H3": 1.1, "C1–H4": 1.1, "C1–C5": 1.52, "C5–H7": 1.09, "C5–O8": 1.45, "O8–H9": 0.98}, "bader_charge_e": -0.15, "bader_charges_e": {"C1": 0.02, "H2": 0.01, "H3": -0.01, "H4": 0.02, "C5": 0.29, "H6": -0.06, "H7": 0.05, "O8": -1.05, "H9": 0.57}, "work_function_eV": {"the_layer_alone": 3.84, "with_it": 3.73}, "wavenumbers_cm-1": "911i 111 140 164 225 244 257 389 448 487 541 802 904 1007 1033 1080 1227 1305 1348 1425 1436 1728 2922 2981 3007 3088 3503", "to_the_nearest_spectators_Å": ["H7–H(l) 1.91", "H3–H(l) 2.00", "H9–C(l) 2.26"], "structure_Å": "C1 0.00 0.00 3.44; H2 -0.57 0.18 4.37; H3 0.83 0.72 3.40; H4 0.44 -1.01 3.49; C5 -0.93 0.08 2.24; H6 0.24 0.21 1.24; H7 -1.69 -0.70 2.34; O8 -1.65 1.33 2.19; H9 -1.06 2.08 2.44; Ru(s) -0.68 -0.51 0.01; Ru(s) -2.02 1.79 -0.03; H(l) -3.53 -1.15 2.13; H(l) 1.24 2.19 2.10; C(l) -0.85 4.31 2.17"}}, "notes": ["CH3CH2OH* is bound differently on the clean face (O to 1 Ru), so the two faces' values are of unlike states.", "In RPBE the reactant lies above the free molecule at this structure, so barriers and rates from that state mean little there."], "run_times": ["a search for a fragment's layers with the learned potential PET-MAD (120 atoms): 2,572 s on 16 vCPUs (AMD EPYC).", "anneals by molecular dynamics, and relaxations with a learned potential, and not DFT (88 atoms): 100 s on one shared H100.", "relaxations with a learned potential, and not DFT (88 atoms): 2 s on one shared H100.", "rev-vdW-DF2 relaxation of a slab in our DFT code, 4 runs (88 atoms): 51 to 123 s each on 16 vCPUs (AMD EPYC).", "rev-vdW-DF2 single point on a slab in our DFT code, with a search for lower electronic states, 4 runs (88 to 97 atoms): 25 to 416 s each on 16 vCPUs (AMD EPYC).", "a search for a fragment's poses with the learned potential PET-MAD (73 atoms): 153 s on 16 vCPUs (AMD EPYC).", "a search for a step's saddles with the learned potential PET-MAD, 2 runs (73 to 97 atoms): 851 to 1,231 s each on 16 vCPUs (AMD EPYC).", "a search for a fragment's poses among spectators with the learned potential PET-MAD (97 atoms): 643 s on 16 vCPUs (Intel Xeon).", "rev-vdW-DF2 search for a saddle and its ends in our DFT code, with the learned potential PET-MAD choosing the steps (97 atoms): 2,705 s on 16 vCPUs (Intel Xeon).", "r²SCAN+rVV10 single point on a slab in our DFT code, with a search for lower electronic states, 2 runs (88 to 97 atoms): 154 to 320 s each on 16 vCPUs (AMD EPYC, Intel Xeon).", "optB88-vdW single point on a slab in our DFT code, with a search for lower electronic states, 2 runs (88 to 97 atoms): 70 to 94 s each on 16 vCPUs (AMD EPYC).", "RPBE single point on a slab in our DFT code, with a search for lower electronic states, 2 runs (88 to 97 atoms): 52 to 59 s each on 16 vCPUs (AMD EPYC).", "rev-vdW-DF2 force constants of an adsorbate by finite differences in our DFT code, 2 runs (97 atoms): 431 to 625 s each on 16 vCPUs (AMD EPYC)."]}